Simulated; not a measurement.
{"formula": "BaIrSb2", "space_group": "Cmcm", "property": "relaxed structure and formation energy", "method": {"name": "r²SCAN+rVV10", "program": "dft", "known_error": "On compounds with a large volume per atom in our tests, it missed measured formation enthalpies by 0.06 eV per atom and volumes by 1.7% on average. Its competing phases and elements may have used one too. Put on one zero, their energies agreed within 0.13 meV per atom in nine of ten, but about one magnetic run in fifty ended in another state."}, "notes": ["A learned potential took the relaxation's first steps, and DFT finished it. No distortion of lower symmetry was looked for, except any that an order of spins or orbitals brings, so the crystal may be unstable against one.", "The values with spin–orbit coupling rest on a further run, with no atom moved. All the others leave it out.", "The hull is built from a list of measured and predicted phases of these elements, in the same method. Most of those were relaxed by a learned potential and then loosely by DFT, which in a few left the potential's cell as it was.", "In our tests the cohesive energies of 22 transition metals missed by 0.4 eV per atom on average, and a compound carries its elements' errors in proportion.", "The states at the Fermi level are averaged over about 0.1 eV.", "A label such as Sb1 counts that element's sites, in the structure's order.", "The formation energy is relative to bcc Ba, fcc Ir and rhombohedral Sb.", "Our list of phases has no other structure of this formula, so none was compared."], "values": {"formation_energy_eV_per_atom": -0.787, "energy_above_hull_meV_per_atom": 0, "cohesive_energy_eV_per_atom": 4.64, "band_gap_eV": 0.0, "states_at_fermi_level_per_eV_per_atom": 0.37, "unenhanced_sommerfeld_coefficient_mJ_per_K2_per_mol_of_atoms": 0.87, "density_g_per_cm3": 8.8, "volume_Å3_per_atom": 27.04, "magnetic_order": "none", "formation_energy_with_spin_orbit_eV_per_atom": -0.778, "band_gap_with_spin_orbit_eV": 0.0, "states_at_fermi_level_with_spin_orbit_per_eV_per_atom": 0.38, "dimensions_of_bonding": 3, "is_polar": false, "nearest_neighbours_Å": {"Ir–Sb": 2.6, "Ba–Sb": 3.58}, "neighbours": {"Ba": "10 Sb (2 at 3.58, 6 at 3.59 and 2 at 3.76 Å) and 5 Ir (4 at 3.74 and 1 at 3.78 Å)", "Ir": "5 Sb (1 at 2.60 and 4 at 2.67 Å) and 5 Ba (4 at 3.74 and 1 at 3.78 Å)", "Sb1": "1 Ir at 2.60 Å, 2 Sb at 3.01 Å and 6 Ba (4 at 3.59 and 2 at 3.76 Å)", "Sb2": "4 Ir at 2.67 Å, 4 Sb at 3.42 Å and 4 Ba (2 at 3.58 and 2 at 3.59 Å)"}, "lowest_mixture_of_other_formulas": [{"formula": "Ba5Sb4", "space_group": "Cmce", "share_of_atoms": 0.45, "formation_energy_eV_per_atom": -1.316, "structure_is_from": "the Materials Project"}, {"formula": "IrSb2", "space_group": "P2_1/c", "share_of_atoms": 0.45, "formation_energy_eV_per_atom": -0.43, "structure_is_from": "the Materials Project"}, {"formula": "Ir", "share_of_atoms": 0.1}], "energy_above_that_mixture_meV_per_atom": -2}, "structure": {"cell": {"a": 4.841, "b": 18.504, "c": 4.83}, "sites": [["Ba", "4c", 0, 0.1071, 0.25], ["Ir", "4c", 0, 0.3112, 0.25], ["Sb", "4c", 0, 0.4516, 0.25], ["Sb", "4c", 0, 0.7503, 0.25]], "relaxed_in": "r²SCAN+rVV10", "before_relaxation": {"source": "a calculated one from the Open Quantum Materials Database", "space_group": "Cmcm", "cell": {"a": 4.879, "b": 18.763, "c": 4.871}, "sites": [["Ba", "4c", 0, 0.1073, 0.25], ["Ir", "4c", 0, 0.311, 0.25], ["Sb", "4c", 0, 0.4508, 0.25], ["Sb", "4c", 0, 0.75, 0.25]]}}, "notes_on_the_results": {"notes": ["The relaxed crystal is itself among the listed phases, one from OQMD.", "No lower state came from starting with parallel or opposed spins."]}, "run_times": {"relaxation_and_ground_state": ["The learned potential PET-MAD, first guess at the structure, which DFT may not use (8 atoms): 12 s on 4 vCPUs (AMD EPYC).", "r²SCAN+rVV10 single point, 8 runs (8 atoms): from 12 s (144 k-points, light settings) to 38 s (144 k-points, spin-polarised, light settings) on 4 vCPUs (AMD EPYC), summing to 2.6 min.", "r²SCAN+rVV10 single point, 4 runs (16 atoms, spin-polarised, light settings): from 11 s (72 k-points) to 22 s (96 k-points) on 16 vCPUs (AMD EPYC), summing to 59 s.", "r²SCAN+rVV10 relaxation (8 atoms, 160 k-points, 5 steps): 11 s on 16 vCPUs (AMD EPYC).", "r²SCAN+rVV10 single point with band energies (8 atoms, 224 k-points, bands at 200 k-points): 13 s on 16 vCPUs (AMD EPYC).", "r²SCAN+rVV10 single point with density of states (8 atoms, 100 k-points, 800-point k-mesh for the density of states): 16 s on 16 vCPUs (AMD EPYC).", "r²SCAN+rVV10+SOC single point with density of states (8 atoms, 100 k-points, 800-point k-mesh for the density of states): 32 s on 16 vCPUs (AMD EPYC).", "Together these used 46 vCPU-minutes."]}}